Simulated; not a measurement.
{"formula": "Cs2Sn(NH2)6", "space_group": "P-3", "property": "point defect", "of": {"defect": "S on N's site"}, "method": {"name": "r²SCAN+rVV10 supercell at one k-point, searched from several starting structures in PBEsol, corrected for its size, and set against HSE06's band edges", "program": "VASP 6.6.1, with our DFT code for the band edges and the permittivity, and pydefect 0.10.1 for the correction"}, "notes": ["Charges from +1 to −1 were calculated, in a supercell of 126 atoms whose images lie 11.9 Å apart. There, at one mean-value k-point, away from Γ, VASP relaxed ten defect structures with PBEsol, and then, with r²SCAN+rVV10, the best at each charge that the defect held. A relaxation stops, often at its first step in the second functional, once it is predicted to gain under 4 meV more in the first or 8 meV in the second, and that gain is counted. One that runs out of steps may have up to 50 meV left. The size correction (after Kumagai and Oba) uses a static permittivity of 5.7 to 6.5 by axis.", "Only the nearest neighbours are listed, so longer bonds may be left out.", "The remaining notes are on the crystal's structure and ground state.", "The gap in r²SCAN+rVV10 is typically 20 to 30% too narrow, by our tests."], "caution": "Some of these results are doubtful; see the notes after them.", "structure": {"cell": {"a": 6.869, "c": 5.554}, "sites": [["Cs", "2d", "1/3", "2/3", 0.2402], ["Sn", "1a", 0, 0, 0], ["N", "6g", 0.1071, 0.3028, 0.7824], ["H", "6g", 0.0682, 0.2584, 0.6064], ["H", "6g", 0.1269, 0.7226, 0.7853]], "relaxed_in": "r²SCAN+rVV10", "starting_structure": "a calculated one from the Materials Project"}, "values": {"stable_charges": null, "transition_levels": null, "formation_energy_with_fermi_level_at_valence_band_top_eV": null, "formation_energy_with_fermi_level_in_mid_gap_eV": null}, "ground_state": {"method": "r²SCAN+rVV10", "program": "our DFT code", "energy_above_hull_meV_per_atom": 0, "magnetic_order": "none"}, "notes_on_the_results": {"notes": ["The band edges are HSE06's, by our DFT code, 4.2 eV apart. Aligned by the mean electrostatic potential, HSE06's valence-band top lies 0.59 eV below r²SCAN+rVV10's, and its conduction-band bottom 0.28 eV above r²SCAN+rVV10's, whose gap is 3.38 eV with the supercell's settings. These values leave out spin–orbit coupling, which narrows the ground state's gap by 0.03 eV. Unless it is said below, a deep level stays put while those edges move, so its depth changes by that edge's shift.", "The defect's levels aren't settled, since at a charge of −1 a run didn't finish or didn't settle.", "The study goes on without counting those runs of the defect, so none of the numbers below is settled. As the Fermi level rises through the gap, the defect's charge goes from +1 to −1. (+1/−1) lies 3.68 eV above the valence-band top and 0.57 eV below the conduction-band bottom. It takes more than one electron at once (negative U), and there the charge 0 lies 0.17 eV higher. A missing state could only deepen the donor level.", "At a charge of +1, it has 1 H at 1.35 Å, where N had 2 H at 1.02 Å (of which 1 H is now 2.36 Å away), and lies 0.4 Å off the site, and one H atom has moved 1.8 Å away from the defect's site. At a charge of −1, it has 1 H at 1.39 Å, where N had 2 H at 1.02 Å (of which 1 H is now 2.12 Å away), and lies 1.1 Å off the site, and one H atom has moved 2.0 Å away from the defect's site.", "Formation energy, not settled: 1.29 eV with the Fermi level in mid-gap (−0.84 eV at the valence-band top and 2.27 eV at the conduction-band bottom), with chemical potentials, counted from the elements at 0 K, of −2.11 eV for S and −0.37 eV for N, in equilibrium with solid Cs₄Sn₂₃ from the Materials Project, solid NH₃ from the Materials Project, solid Cs(NH₃)NH₂ from the Materials Project and solid Cs₂S from the Materials Project. By these energies the crystal can't form from H₂ and N₂ at 1000 K and 1 bar (−0.71 eV for H and −1.03 eV for N), so the growth that needs the least of those gases is taken, whether or not it is the best. Where the energy is below zero, the defect would form until it had moved the Fermi level.", "At a charge of −1 the defect can capture a hole from the valence-band top, which frees 3.51 eV. Its luminescence isn't settled, since its levels aren't, so these numbers are only for information. The atoms then move, by 6.0 amu^½ Å in mass-weighted distance, and give 1.36 eV to phonons, so the emission peaks at 2.15 eV. Of that relaxation, 0.28 eV is the correction for the cell's size, mostly for the ions' polarisation beyond it. The motion and its forces are only those within the cell. By the forces that set off that motion, the phonons' mean energy is 45 meV, and so the Huang–Rhys factor is 30. That makes the band 0.58 eV wide at half its height in the cold, and 0.70 eV at 300 K. The two states' parabolas cross 0.84 eV up, which is the classical barrier to capture without light. Any error in HSE06's gap passes into these energies. This capture is at the level (0/−1), 3.51 eV above the valence-band top and 0.74 eV below the conduction-band bottom. That isn't among the levels above, since the state at a charge of 0 misses being stable by 0.17 eV where it comes nearest. In that state, with one unpaired electron and 65% of the atoms' spin on one Sn, one S and one N, it has 1 H at 1.42 Å, where N had 2 H at 1.02 Å (of which 1 H is now 2.13 Å away), and lies 1.1 Å off the site, and one H atom has moved 2.0 Å away from the defect's site.", "At a charge of −1 at least one starting structure didn't settle, or rearranged the whole cell, and is left out."], "on_the_method": {"known_error": "Twenty donors' levels were 0.15 eV from measured ones on average, but the seven deeper than 0.1 eV were 0.4 off and the worst 1.4; formation energies were 0.5 eV off for Schottky and Frenkel pairs, nearly all in halides, and a like calculation of neutral oxygen vacancies was 0.8 eV off."}}, "run_times": {"this_property": ["Our DFT code, r²SCAN single point (21 atoms, 4×4×4 k-mesh): 10 s on 4 vCPUs (AMD EPYC).", "Our DFT code, r²SCAN single point (21 atoms, 180 k-points): 7 s on 16 vCPUs (AMD EPYC).", "Our DFT code, r²SCAN single point with band energies (21 atoms, 4×4×4 k-mesh, bands at 62 k-points): 8 s on 16 vCPUs (AMD EPYC).", "Our DFT code, r²SCAN single point with band energies (21 atoms, 4×4×4 k-mesh, bands at 3 k-points): 8 s on 4 vCPUs (AMD EPYC).", "Our DFT code, HSE06 single point (21 atoms, 36 k-points): 24 s on 16 vCPUs (AMD EPYC).", "Our DFT code, r²SCAN single point with band energies (21 atoms, 96 k-points, bands at 4 k-points): 12 s on 4 vCPUs (Intel Xeon).", "Our DFT code, r²SCAN DFPT Γ-point phonons, permittivity and Born charges with their ground state (21 atoms, 4×4×4 k-mesh, further k-points of its own for the field's response): 22 s on 16 vCPUs (AMD EPYC).", "pydefect, finite-size charge corrections, 10 runs: 1 to 2 s each on 4 vCPUs, summing to 19 s.", "Its runs, timed or not, include those on the perfect crystal, and any on an element, but not those behind its hull of competing phases."]}}